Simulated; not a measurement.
{"material": "IrSn₂ on α-Ga₂O₃(0001)", "family": "contacts to zinc oxide and gallium oxide", "design": {"semiconductor": "alpha-Ga2O3", "face": "(0001)", "contact": "IrSn2"}, "name": "IrSn₂ on α-Ga₂O₃(0001)", "semiconductor": "alpha-Ga2O3", "semiconductor_face": "(0001)", "contact": "IrSn2", "contact_structure": "relaxed from COD 9009019", "contact_space_group": "Fm-3m", "spin": "none, so any magnetic order is left out", "terminating_element": null, "segregated_element": null, "method": "Periodic cells of alternating semiconductor and contact, each with two interfaces and its own orientation of the contact, which takes the strain. The learned potential PET-MAD chose each cell's endings and arrangement. Our DFT code then relaxed all but the semiconductor's middle in r²SCAN (PAW, 480 eV). A barrier joins r²SCAN's Fermi level to the bulk's HSE06 band edges through the electrostatic potential in that middle, with spin–orbit coupling in the valence edge. It and the interface energy are means of the cell's two interfaces. The interface energy is against the bulk semiconductor and the strained contact, whose strain energy is the learned potential's, at the chemical potentials given, which are in the middle of any range that is left free, and against the pure element for any added atoms. That with no reservoir has each cell at the potentials that favour it least, of those that the two crystals allow. A relaxation has settled once its forces are under 0.12 eV/Å and the next step promises under 0.03 eV, or once they are under 0.35 eV/Å and two steps have gained under 0.03 eV.", "check_against_measurements": {"summary": "This method failed its comparison with measurements on such contacts. Against published electron barriers of 28 contacts on ZnO and β-Ga₂O₃, it was 0.57 eV off (root mean square), and 0.28 eV too low on average. The difference between two contacts was 0.75 eV off, which is worse than the 0.25 eV of predicting none, as it makes barriers vary with the metal far more than measured ones do. Compounds and interface energies are unchecked. That comparison came before the search was made to favour stoichiometric faces, and a rerun of most of its cases was still worse than predicting none. The calculated gaps of ZnO and β-Ga₂O₃ are only 2.50 and 4.19 eV, against a measured 3.35 (as quoted in Allen's thesis, University of Canterbury, 2008) and 4.88 (as quoted by Mock et al., Physical Review B 96, 245205, 2017), so hole barriers are probably too low. So these values are this method's, and aren't known to be a real contact's.", "properties": {}}, "notes": ["with one cell, the barrier is that of the arrangement found, and another search could give a different one", "every interface is clean and at 0 K; the search lets the outer 3 to 4 Å of each crystal mix, which for a reactive metal can take up most or all of the contact, as that may be only 11 Å thick", "the search is short and can miss the lowest arrangement, and the barriers have no image lowering or band bending", "the k-mesh is shifted to leave out the zone's centre, so states at a band's very edge aren't sampled; a negative barrier means that the Fermi level lies in the band, and its size is rough", "VASP supplied the band edges' small steps from the k-mesh to the true extrema, and the spin–orbit shift", "in choosing the cells, any more or less O than a stoichiometric face has was priced at whichever end of the semiconductor's range of chemical potentials favours it least"], "electron_barrier_eV": 0.92, "hole_barrier_eV": 3.7, "hse06_band_gap_eV": 4.62, "interface_energy_J_per_m2": 1.31, "interface_energy_with_no_reservoir_J_per_m2": 1.31, "values_are": "means over the cells", "cells_without_a_result": 0, "barrier_standard_error_eV": 0.27, "barrier_standard_error_is": "from the 0.27 eV by which such a contact's cells usually scatter", "chemical_potentials_against_the_elements_eV": {"Ga": -2.59, "O": -1.72, "Ir": -0.57, "Sn": -0.29}, "cells": [{"contact_face": "(111)", "contact_strains_percent": [-4.1, -4.1], "area_angstrom2": 64.5, "formula": "Ga60Ir16O90Sn32", "electron_barrier_eV": 0.92, "hole_barrier_eV": 3.7, "interface_energy_J_per_m2": 1.31, "depth_of_the_deepest_atom_whose_bonding_differs_from_the_bulks_angstrom": 5.1, "k_mesh": [4, 4, 1], "largest_force_eV_per_angstrom": 0.118, "relaxation_settled": true, "thickest_mixed_layer_angstrom": 0.0, "contact_atoms": 48, "contact_atoms_over_3.6_angstrom_from_the_semiconductors": 38, "structure_from_the_learned_potential": {"lattice_angstrom": [[0.0, 8.633, 0.0], [-7.476, -4.317, 0.0], [1.248, -0.718, 39.119]], "species": ["Sn", "Sn", "Sn", "Sn", "Ir", "Ir", "Ir", "Ir", "Sn", "Sn", "Sn", "Sn", "Ga", "Ga", "O", "O", "O", "O", "O", "O", "O", "O", "O", "Ga", "Ga", "Ga", "Ga", "Ga", "Ga", "Ga", "O", "O", "O", "O", "O", "O", "O", "O", "O", "Ga", "Ga", "Ga", "Ga", "Ga", "Ga", "O", "O", "O", "O", "O", "O", "O", "O", "O", "Ga", "Ga", "Ga", "Ga", "Ga", "Ga", "O", "O", "O", "O", "O", "O", "O", "O", "O", "Ga", "Ga", "Ga", "Ga", "Ga", "Ga", "O", "O", "O", "O", "O", "O", "O", "O", "O", "Ga", "Ga", "Ga", "Ga", "Ga", "Ga", "O", "O", "O", "O", "O", "O", "O", "O", "O", "Ga", "Ga", "Ga", "Ga", "Ga", "Ga", "O", "O", "O", "O", "O", "O", "O", "O", "O", "Ga", "Ga", "Ga", "Ga", "Ga", "Ga", "O", "O", "O", "O", "O", "O", "O", "O", "O", "Ga", "Ga", "Ga", "Ga", "Ga", "Ga", "O", "O", "O", "O", "O", "O", "O", "O", "O", "Ga", "Ga", "Ga", "Ga", "Ga", "Ga", "Ga", "O", "O", "O", "O", "O", "O", "O", "O", "O", "Ga", "Ga", "Sn", "Sn", "Sn", "Sn", "Ir", "Ir", "Ir", "Ir", "Sn", "Sn", "Sn", "Sn", "Sn", "Sn", "Sn", "Sn", "Ir", "Ir", "Ir", "Ir", "Sn", "Sn", "Sn", "Sn", "Sn", "Sn", "Sn", "Sn", "Ir", "Ir", "Ir", "Ir", "Sn", "Sn", "Sn", "Sn"], "cartesian_positions_angstrom": [[-4.99, 0.001, -16.013], [-1.328, 2.303, -15.801], [-1.337, 6.338, -15.801], [-4.822, 4.31, -15.799], [-2.565, 0.018, -14.948], [-6.215, 2.097, -14.947], [-6.184, -2.111, -14.939], [-2.495, 4.315, -14.389], [-7.485, 4.317, -14.246], [-3.876, 1.999, -13.605], [-7.274, -0.035, -13.604], [-3.81, -1.963, -13.603], [-2.492, 4.315, -11.922], [-7.474, 4.318, -11.675], [-4.094, 1.522, -11.436], [-6.75, 0.01, -11.436], [-4.111, -1.531, -11.435], [-4.208, 4.246, -11.194], [-1.694, 5.839, -11.198], [-1.573, 2.863, -11.194], [-6.534, 2.854, -11.162], [-6.679, -2.769, -11.162], [-1.735, -0.085, -11.162], [-4.986, 0.001, -10.758], [-0.028, 5.779, -10.364], [-2.459, 1.449, -10.364], [-4.99, 5.721, -10.363], [-4.962, 2.938, -10.021], [-2.45, 7.145, -10.022], [-0.064, 2.865, -10.021], [-5.775, 1.328, -9.248], [-5.738, -1.352, -9.246], [-3.434, 0.022, -9.245], [-3.274, 2.723, -8.983], [-0.721, 4.436, -8.983], [-3.479, 5.791, -8.984], [-5.727, 4.46, -8.94], [-0.75, 7.046, -8.941], [-0.996, 1.442, -8.942], [-2.492, 4.316, -8.206], [-7.476, 4.315, -8.153], [-4.983, 0.001, -8.033], [-2.449, 1.511, -7.527], [-4.942, 5.682, -7.526], [-0.085, 5.755, -7.525], [-6.499, 0.036, -6.752], [-6.709, 2.981, -6.762], [-4.193, 1.294, -6.751], [-1.538, 0.003, -6.761], [-1.708, 3.046, -6.732], [-6.703, -2.986, -6.761], [-4.258, -1.331, -6.753], [-3.983, 4.272, -6.732], [-1.784, 5.63, -6.731], [0.015, 2.883, -5.902], [-2.505, -1.429, -5.902], [-4.987, 2.862, -5.902], [-4.984, -0.0, -5.255], [-7.476, -4.317, -5.308], [-2.492, 4.316, -5.306], [-3.246, -0.13, -4.5], [-0.759, 1.566, -4.508], [-3.471, 2.867, -4.5], [-5.74, 4.19, -4.508], [-3.258, 5.89, -4.499], [-5.964, -1.441, -4.5], [-0.747, 4.193, -4.499], [-5.741, 1.569, -4.499], [-0.976, 7.192, -4.508], [-2.492, 1.439, -3.657], [-4.984, -2.878, -3.657], [0.0, 5.755, -3.657], [0.0, 2.878, -3.064], [-2.492, -1.439, -3.064], [-4.984, 2.878, -3.064], [-6.72, 0.128, -2.24], [-1.736, 2.75, -2.24], [-6.498, -2.878, -2.24], [-1.736, 0.128, -2.24], [-4.228, -1.567, -2.24], [-1.513, 5.755, -2.24], [-4.228, 4.445, -2.24], [-6.72, 2.75, -2.24], [-4.005, 1.439, -2.24], [-4.984, 0.0, -1.417], [-7.476, -4.316, -1.417], [-2.492, 4.316, -1.417], [-2.492, 1.439, -0.823], [-4.984, 5.755, -0.823], [-7.476, 1.439, -0.823], [-0.757, 1.311, 0.0], [-5.741, -1.311, 0.0], [-0.979, 4.316, 0.0], [-3.249, 5.627, 0.0], [-0.757, 7.322, 0.0], [-3.471, 0.0, 0.0], [-5.741, 1.311, 0.0], [-3.249, 3.006, 0.0], [-5.963, 4.316, 0.0], [0.0, 2.878, 0.823], [-2.492, -1.439, 0.823], [-4.984, 2.878, 0.823], [-4.984, 0.0, 1.417], [-7.476, -4.316, 1.417], [-2.492, 4.316, 1.417], [-4.228, 1.567, 2.24], [-6.72, -0.128, 2.24], [-4.005, -1.439, 2.24], [-6.72, -2.75, 2.24], [-1.736, -0.128, 2.24], [-6.498, 2.878, 2.24], [-1.736, 5.884, 2.24], [-4.228, 4.188, 2.24], [-1.513, 2.878, 2.24], [-2.492, 1.439, 3.064], [-4.984, -2.878, 3.064], [0.0, 5.755, 3.064], [0.0, 2.878, 3.657], [-2.492, -1.439, 3.657], [-4.984, 2.878, 3.657], [-5.76, -1.603, 4.487], [-3.276, 0.141, 4.512], [-5.938, 1.435, 4.511], [-0.765, 7.09, 4.511], [-5.699, 4.447, 4.487], [-0.976, 1.409, 4.512], [-3.224, 2.766, 4.511], [-0.772, 4.427, 4.51], [-3.492, 5.79, 4.487], [-5.023, -0.067, 5.289], [-7.398, -4.316, 5.288], [-2.53, 4.384, 5.289], [-2.493, 1.439, 5.806], [-4.984, -2.877, 5.967], [-0.0, 5.757, 5.91], [-6.728, 3.027, 6.695], [-6.477, -0.003, 6.695], [-1.749, 5.613, 6.696], [-3.997, 4.281, 6.739], [-4.201, -1.285, 6.74], [-6.755, -2.995, 6.74], [-1.737, 2.8, 6.995], [-4.046, 1.413, 6.998], [-1.695, 0.109, 7.002], [-7.413, -1.426, 7.778], [-5.026, 2.927, 7.78], [-2.514, 7.134, 7.781], [-2.486, 4.352, 8.124], [-5.019, -0.012, 8.125], [-7.449, 4.294, 8.126], [-2.494, 1.437, 8.533], [-5.744, 1.525, 8.915], [-0.795, 4.21, 8.916], [-0.941, 7.217, 8.918], [-5.905, -1.426, 8.952], [-3.268, 5.826, 8.953], [-5.781, 4.235, 8.952], [-3.369, 2.97, 9.189], [-0.729, 1.431, 9.192], [-3.384, -0.084, 9.194], [-0.002, 5.755, 9.441], [-4.984, -2.876, 9.682], [-0.204, 1.48, 11.37], [-3.67, 3.403, 11.372], [-3.602, -0.558, 11.376], [-0.002, 5.755, 12.007], [-4.984, -2.876, 12.144], [-1.297, 3.545, 12.712], [-4.918, 1.425, 12.718], [-1.26, -0.65, 12.717], [-6.152, -0.864, 13.567], [-6.14, 3.741, 13.568], [-2.659, 5.764, 13.568], [-2.494, 1.436, 13.789], [-1.217, -0.751, 15.448], [-4.989, -2.877, 15.536], [-1.23, 3.641, 15.437], [-5.032, 1.444, 15.447], [-2.493, 5.761, 16.474], [-6.229, 3.6, 16.5], [-2.49, 1.447, 16.512], [-6.238, -0.717, 16.474], [-0.015, 1.446, 17.557], [-3.736, -0.704, 17.535], [-0.006, 5.755, 17.555], [-3.726, 3.591, 17.556], [-2.508, 5.768, 19.332], [-6.227, 3.608, 19.334], [-2.498, 1.431, 19.355], [-6.219, -0.719, 19.332], [-3.739, 3.599, 20.416], [-0.004, 5.762, 20.389], [-3.744, -0.72, 20.379], [0.004, 1.445, 20.417], [-1.206, -0.718, 21.438], [-5.004, -2.915, 21.451], [-1.244, 3.606, 21.351], [-5.016, 1.476, 21.441]]}, "structure_relaxed_in_r2scan": {"lattice_angstrom": [[0.0, 8.633, 0.0], [-7.476, -4.317, 0.0], [1.236, -0.731, 39.275]], "species": ["Sn", "Sn", "Sn", "Sn", "Ir", "Ir", "Ir", "Ir", "Sn", "Sn", "Sn", "Sn", "Ga", "Ga", "O", "O", "O", "O", "O", "O", "O", "O", "O", "Ga", "Ga", "Ga", "Ga", "Ga", "Ga", "Ga", "O", "O", "O", "O", "O", "O", "O", "O", "O", "Ga", "Ga", "Ga", "Ga", "Ga", "Ga", "O", "O", "O", "O", "O", "O", "O", "O", "O", "Ga", "Ga", "Ga", "Ga", "Ga", "Ga", "O", "O", "O", "O", "O", "O", "O", "O", "O", "Ga", "Ga", "Ga", "Ga", "Ga", "Ga", "O", "O", "O", "O", "O", "O", "O", "O", "O", "Ga", "Ga", "Ga", "Ga", "Ga", "Ga", "O", "O", "O", "O", "O", "O", "O", "O", "O", "Ga", "Ga", "Ga", "Ga", "Ga", "Ga", "O", "O", "O", "O", "O", "O", "O", "O", "O", "Ga", "Ga", "Ga", "Ga", "Ga", "Ga", "O", "O", "O", "O", "O", "O", "O", "O", "O", "Ga", "Ga", "Ga", "Ga", "Ga", "Ga", "O", "O", "O", "O", "O", "O", "O", "O", "O", "Ga", "Ga", "Ga", "Ga", "Ga", "Ga", "Ga", "O", "O", "O", "O", "O", "O", "O", "O", "O", "Ga", "Ga", "Sn", "Sn", "Sn", "Sn", "Ir", "Ir", "Ir", "Ir", "Sn", "Sn", "Sn", "Sn", "Sn", "Sn", "Sn", "Sn", "Ir", "Ir", "Ir", "Ir", "Sn", "Sn", "Sn", "Sn", "Sn", "Sn", "Sn", "Sn", "Ir", "Ir", "Ir", "Ir", "Sn", "Sn", "Sn", "Sn"], "cartesian_positions_angstrom": [[-4.984, 0.001, -16.086], [-1.312, 2.296, -15.857], [-1.323, 6.352, -15.868], [-4.831, 4.317, -15.857], [-2.55, 0.018, -15.016], [-6.211, 2.102, -15.013], [-6.182, -2.107, -15.008], [-2.488, 4.324, -14.417], [-7.477, 4.319, -14.251], [-3.859, 2.007, -13.682], [-7.285, -0.034, -13.684], [-3.808, -1.976, -13.686], [-2.487, 4.321, -11.934], [-7.473, 4.314, -11.665], [-4.092, 1.542, -11.387], [-6.752, -0.01, -11.369], [-4.095, -1.517, -11.358], [-4.191, 4.256, -11.16], [-1.696, 5.827, -11.155], [-1.58, 2.88, -11.156], [-6.542, 2.864, -11.104], [-6.683, -2.787, -11.103], [-1.717, -0.08, -11.1], [-4.984, 0.018, -10.808], [-0.027, 5.774, -10.342], [-2.455, 1.456, -10.343], [-4.984, 5.726, -10.341], [-4.954, 2.935, -10.007], [-2.458, 7.148, -10.001], [-0.055, 2.872, -10.0], [-5.789, 1.34, -9.183], [-5.749, -1.404, -9.142], [-3.39, 0.04, -9.153], [-3.278, 2.726, -8.942], [-0.718, 4.431, -8.938], [-3.472, 5.793, -8.939], [-5.719, 4.446, -8.91], [-0.754, 7.042, -8.907], [-0.991, 1.453, -8.907], [-2.492, 4.315, -8.202], [-7.474, 4.315, -8.159], [-4.981, -0.004, -8.032], [-2.459, 1.496, -7.531], [-4.951, 5.7, -7.532], [-0.074, 5.752, -7.522], [-6.498, 0.036, -6.72], [-6.711, 2.977, -6.732], [-4.198, 1.294, -6.721], [-1.537, 0.005, -6.731], [-1.72, 3.032, -6.703], [-6.702, -2.99, -6.729], [-4.257, -1.329, -6.716], [-3.99, 4.29, -6.705], [-1.77, 5.626, -6.7], [0.009, 2.882, -5.904], [-2.502, -1.433, -5.902], [-4.983, 2.868, -5.904], [-4.984, 0.001, -5.26], [-7.476, -4.316, -5.313], [-2.494, 4.316, -5.309], [-3.249, -0.131, -4.477], [-0.757, 1.564, -4.486], [-3.471, 2.872, -4.478], [-5.745, 4.188, -4.485], [-3.254, 5.887, -4.477], [-5.965, -1.436, -4.478], [-0.752, 4.19, -4.478], [-5.738, 1.568, -4.478], [-0.975, 7.198, -4.485], [-2.492, 1.439, -3.657], [-4.984, -2.878, -3.657], [0.0, 5.755, -3.657], [0.0, 2.878, -3.064], [-2.492, -1.439, -3.064], [-4.984, 2.878, -3.064], [-6.72, 0.128, -2.24], [-1.736, 2.75, -2.24], [-6.498, -2.878, -2.24], [-1.736, 0.128, -2.24], [-4.228, -1.567, -2.24], [-1.513, 5.755, -2.24], [-4.228, 4.445, -2.24], [-6.72, 2.75, -2.24], [-4.005, 1.439, -2.24], [-4.984, 0.0, -1.417], [-7.476, -4.316, -1.417], [-2.492, 4.316, -1.417], [-2.492, 1.439, -0.823], [-4.984, 5.755, -0.823], [-7.476, 1.439, -0.823], [-0.757, 1.311, 0.0], [-5.741, -1.311, 0.0], [-0.979, 4.316, 0.0], [-3.249, 5.627, 0.0], [-0.757, 7.322, 0.0], [-3.471, 0.0, 0.0], [-5.741, 1.311, 0.0], [-3.249, 3.006, 0.0], [-5.963, 4.316, 0.0], [0.0, 2.878, 0.823], [-2.492, -1.439, 0.823], [-4.984, 2.878, 0.823], [-4.984, 0.0, 1.417], [-7.476, -4.316, 1.417], [-2.492, 4.316, 1.417], [-4.228, 1.567, 2.24], [-6.72, -0.128, 2.24], [-4.005, -1.439, 2.24], [-6.72, -2.75, 2.24], [-1.736, -0.128, 2.24], [-6.498, 2.878, 2.24], [-1.736, 5.884, 2.24], [-4.228, 4.188, 2.24], [-1.513, 2.878, 2.24], [-2.492, 1.439, 3.064], [-4.984, -2.878, 3.064], [0.0, 5.755, 3.064], [0.0, 2.878, 3.657], [-2.492, -1.439, 3.657], [-4.984, 2.878, 3.657], [-5.753, -1.593, 4.464], [-3.275, 0.14, 4.488], [-5.939, 1.433, 4.489], [-0.763, 7.093, 4.489], [-5.71, 4.448, 4.462], [-0.976, 1.41, 4.487], [-3.225, 2.767, 4.485], [-0.773, 4.43, 4.488], [-3.487, 5.78, 4.465], [-5.018, -0.058, 5.29], [-7.405, -4.314, 5.286], [-2.524, 4.373, 5.292], [-2.493, 1.443, 5.801], [-4.984, -2.876, 5.96], [-0.001, 5.758, 5.912], [-6.721, 3.029, 6.667], [-6.483, -0.01, 6.666], [-1.754, 5.624, 6.668], [-4.003, 4.279, 6.699], [-4.198, -1.286, 6.7], [-6.758, -2.989, 6.696], [-1.728, 2.843, 6.908], [-4.076, 1.405, 6.927], [-1.681, 0.095, 6.938], [-7.42, -1.432, 7.759], [-5.019, 2.929, 7.762], [-2.521, 7.138, 7.763], [-2.492, 4.351, 8.101], [-5.019, -0.016, 8.102], [-7.45, 4.301, 8.101], [-2.496, 1.429, 8.565], [-5.758, 1.521, 8.856], [-0.791, 4.229, 8.858], [-0.934, 7.21, 8.859], [-5.895, -1.438, 8.913], [-3.286, 5.82, 8.916], [-5.781, 4.25, 8.914], [-3.381, 2.964, 9.126], [-0.727, 1.45, 9.13], [-3.38, -0.1, 9.145], [-0.002, 5.761, 9.421], [-4.988, -2.879, 9.693], [-0.192, 1.479, 11.429], [-3.669, 3.419, 11.43], [-3.616, -0.563, 11.427], [-0.001, 5.758, 12.003], [-4.988, -2.881, 12.172], [-1.295, 3.551, 12.752], [-4.927, 1.426, 12.759], [-1.264, -0.657, 12.758], [-6.165, -0.851, 13.602], [-6.153, 3.724, 13.614], [-2.644, 5.76, 13.602], [-2.493, 1.443, 13.829], [-1.217, -0.751, 15.48], [-4.989, -2.878, 15.595], [-1.232, 3.636, 15.469], [-5.032, 1.444, 15.48], [-2.49, 5.771, 16.516], [-6.225, 3.606, 16.552], [-2.485, 1.457, 16.575], [-6.23, -0.71, 16.518], [-0.01, 1.45, 17.62], [-3.731, -0.697, 17.597], [-0.003, 5.758, 17.601], [-3.723, 3.599, 17.62], [-2.517, 5.749, 19.394], [-6.237, 3.59, 19.412], [-2.51, 1.411, 19.418], [-6.229, -0.736, 19.394], [-3.751, 3.576, 20.5], [-0.014, 5.742, 20.462], [-3.755, -0.743, 20.441], [-0.01, 1.424, 20.498], [-1.208, -0.731, 21.535], [-5.009, -2.923, 21.548], [-1.251, 3.593, 21.414], [-5.024, 1.466, 21.537]]}}], "run_times": ["structure search with the learned potential PET-MAD (198 atoms): 1,017 s on 16 vCPUs (AMD EPYC).", "r²SCAN relaxation in our DFT code (198 atoms): 423 s on 16 vCPUs (Intel Xeon).", "r²SCAN single point in our DFT code (198 atoms): 1,479 s on 16 vCPUs (AMD EPYC)."]}